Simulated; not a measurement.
{"formula": "Cs2LiRuCl6", "space_group": "P-3m1", "property": "a calculation that gave no result", "of": {"calculation": "magnetocrystalline anisotropy", "settings": {"functional": "r2SCAN", "self-consistent": false}}, "method": {"name": "magnetocrystalline anisotropy, for the crystal as relaxed in r²SCAN+rVV10", "program": "dft"}, "notes": ["The remaining notes are on the crystal's structure and ground state.", "Without a U, the gap in r²SCAN+rVV10 of a compound with moments on an open d shell can be several times too narrow.", "r²SCAN+rVV10 can choose the wrong magnetic order, or give one to a crystal that really has none."], "caution": "The crystal's structure or ground state is in some doubt; see the notes after the results.", "structure": {"cell": {"a": 7.113, "c": 5.96}, "sites": [["Cs", "2d", "1/3", "2/3", 0.246], ["Li", "1a", 0, 0, 0], ["Ru", "1b", 0, 0, 0.5], ["Cl", "6i", 0.1571, 0.8429, 0.7325]], "relaxed_in": "r²SCAN+rVV10", "starting_structure": "a calculated one, made by putting other elements into a structure from the Materials Project or the Crystallography Open Database and relaxing it with the learned potential PET-OMat"}, "ground_state": {"method": "r²SCAN+rVV10", "program": "dft", "energy_above_hull_meV_per_atom": 0, "magnetic_order": "antiferromagnetic", "kind_of_order_is_decided_in_this_method": false}, "notes_on_the_results": {"notes": ["The anisotropy is not settled, since second variation couldn't be solved, and self-consistent runs alone aren't made for an order of so low a symmetry. The finest k-mesh has 36 points, with a smearing of 0.05 eV.", "The remaining notes are on the crystal's structure and ground state.", "The magnetic order is undecided, since the lowest states are too close to rank with confidence.", "In its magnetic order, a distortion strains the crystal by up to 0.3% and shifts atoms by up to 0.02 Å, which is averaged out in the structure that is given.", "The ground state leaves out spin–orbit coupling, which is strong on Ru, and can change or remove the moments, and with them the order and any gap."]}, "run_times": {"this_calculation": ["r²SCAN single point with force-theorem magnetic anisotropy, stopped by an error (20 atoms, 36 k-points, spin-polarised): 29 s on 16 vCPUs (AMD EPYC).", "r²SCAN single point (20 atoms, 36 k-points, spin-polarised): 12 s on 16 vCPUs (AMD EPYC).", "pymatgen, Ewald sums of magnetic dipoles: 1 s on 4 vCPUs (AMD EPYC).", "Together these used 11 vCPU-minutes."]}}